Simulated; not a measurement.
{"formula": "La2Ag2Sn", "space_group": "Immm", "property": "optical response and colour of a metal", "method": {"name": "r²SCAN", "program": "dft", "known_error": "In our tests on 21 metals, its reflectance near 633 nm missed the measured one by 4 percentage points in the median, but by 19 to 28 in copper, TiN and AuAl₂, and in an earlier test by 38 in VN."}, "notes": ["The spectrum is that of independent particles, without local fields or spin–orbit coupling. The free electrons' damping isn't calculated, but taken as 0.1 eV. The transitions between bands are smeared by 0.1 eV, and their lifetimes, which would smooth peaks and dips, are left out.", "A reflectance is a flat surface's at normal incidence, and the colour is that of its mirror reflection in daylight. They and ε are means over polarisations. The film is free-standing and has that mean ε, and the sunlight is AM1.5G. The sphere is far smaller than the wavelength, and a value for a range is a mean over photon energy.", "r²SCAN puts the filled d bands of Ag too high, so any transitions from them begin too low, in a true metal by some tenths of an eV. r²SCAN misplaces the f levels of La, so the transitions from or to them are unreliable.", "The lowest plasmon is taken as the first energy at which ε₁ rises through zero with an ε₂ under 2, or under 5 if that zero is sharp. The strongest peak of energy loss can lie far higher. Over 8 eV ε₁ often grazes zero, so the plasmon can be many eV wide, and another zero could have counted. Its energy hasn't been tested against measurement."], "structure": {"cell": {"a": 4.614, "b": 6.311, "c": 9.191}, "sites": [["La", "4i", 0, 0, 0.296], ["Ag", "4g", 0, 0.2812, 0], ["Sn", "2b", 0, 0.5, 0.5]], "relaxed_in": "r²SCAN", "starting_structure": "a calculated one from the Alexandria database"}, "values": {"unscreened_plasma_energy_of_free_electrons_eV": 3.19, "least_unscreened_plasma_energy_over_polarisations_eV": 2.74, "polarisation_of_plasmon_and_onset": "along b", "lowest_plasmon_eV": 11.02, "interband_onset_eV": null, "reflectance_percent": {"450 nm": 50, "550 nm": 50, "633 nm": 52, "650 nm": 53}, "permittivity_at_633_nm": {"ε1": -2.1, "ε2": 16}, "interband_ε2": {"0.5 eV": 72, "0.75 eV": 35, "1 eV": 27, "1.25 eV": 18, "1.5 eV": 22, "2 eV": 15, "3 eV": 9.5, "5 eV": 6.3}, "plasmonic_quality_−ε1/ε2_at_633_nm": 0.14, "colour_CIELAB": {"L*": 77, "a*": 0, "b*": 1, "C*": 1}, "sunlight_absorbed_by_an_opaque_piece_percent": 44, "daylight_through_a_10_nm_film_percent": 29, "width_of_hyperbolic_range_eV": 0.0, "absorption_of_a_small_sphere_in_water_um2_per_um3": {"400 to 700 nm": 20, "700 to 1350 nm": 6.4}, "mean_interband_ε2_from_800_to_2500_nm": 31}, "ground_state": {"method": "r²SCAN", "program": "dft", "energy_above_hull_meV_per_atom": 90, "magnetic_order": "none"}, "notes_on_the_results": {"notes": ["The free electrons' plasma energy is 3.19 eV (3.4 along a, 3.4 along b and 2.7 along c). The plasmon is given for light polarised along b, where the crystal conducts best. That polarisation's ε₁ first rises through zero at 1.20 eV, but with an ε₂ of 17 that is too damped to count as a plasmon. The lowest zero that is sharp, or has little loss, is the plasmon at 11.02 eV.", "For light polarised along b, the ε₂ of the transitions between bands is already over 1 at 0.3 eV, the lowest energy that is looked at, so no onset is given. A clear window, in which it stays under 1 just above the plasmon, is looked for only where the plasmon lies under 5 eV.", "At 633 nm, by axis, ε is −3.4 + 16i along a, −5.8 + 18i along b and 2.8 + 13i along c. Depending on the polarisation, it reflects 55% along a, 59% along b and 43% along c, a contrast of 16 points.", "The absorption of a small sphere of it in water has no strong, clear peak between 0.5 and 5 eV, but rises to 69 μm² per μm³ by 5 eV. The sphere's plasmon needs ε₁ near −3.5 and a small ε₂.", "From 0.78 eV to 2.61 eV, ε₁ is negative for one polarisation and positive for another, and that is the widest of several such stretches. But to count as hyperbolic it has to be larger in size than ε₂ in both, and no such range is 0.05 eV wide. Within that stretch it comes nearest at 1.32 eV, where ε is −9.6 + 19i along a, 7.2 + 22i along b and 5.9 + 19i along c."]}, "run_times": {"this_property": ["r²SCAN single point with independent-particle optics (5 atoms, 576 k-points, 288-point k-mesh for the optics, 101 bands, k·p interpolation between the k-points): 72 s on 4 vCPUs (AMD EPYC)."]}}